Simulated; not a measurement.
{"formula": "Fe4Rh5In", "space_group": "P4/mmm", "property": "orbital make-up of the electronic states", "method": {"name": "r²SCAN, with Löwdin's projections of the states", "program": "our DFT code", "known_error": "In our tests on 61 crystals, our DFT code and VASP agreed within 0.05 eV on a centre and 1 point on a share nine times in ten, but another choice of orbitals often changes a share by 10 to 60% of itself, and typically moves a centre by 0.1 eV, or by 0.3 for an early metal's d and 0.7 for a metal's p."}, "notes": ["Our DFT code projects the states on free atoms' orbitals, made orthogonal by Löwdin's method, and our own script averages over energy, so counts and shares are approximate.", "A shell's centre is the mean energy of the middle 80% of its filled states, over all its element's atoms, and its marks are the means around their 10% and 90% points. Its count includes its share of the bonds, so a formally empty shell has one too.", "Energies are from the Fermi level, and states are counted down to −12 eV, or −17 for In 5s and In 5p. A shell may have gaps between its marks, so its centre is a mean and needn't be a level. Weight in a distant band can pull a mark far out, and the centre too.", "Densities of states are of both spins, and are converged to about 5%, except beside narrow peaks and in dips. Those at the Fermi level are averaged over about 0.1 eV, so beside a steep edge they take in its tail.", "The rest of the states lies in shells that aren't named, such as most elements' outer s, or in no orbital, as between the atoms. Most metals' empty p shells aren't projected on, so their neighbours' counts and shares take in part of that weight.", "These states are calculated without spin–orbit coupling, which would split In 5p.", "The remaining notes are on the crystal's structure and ground state.", "r²SCAN puts the magnetic metals Cr, Fe and Co too low in energy beside many of their compounds, so one that has been made can seem unstable, most of all where that element is among its competing phases.", "r²SCAN can give a metal moments that are too large, or that the real one lacks, and can choose the wrong order."], "caution": "The crystal's structure or ground state is in some doubt; see the notes after the results.", "structure": {"cell": {"a": 3.004, "c": 15.577}, "sites": [["Fe", "2g", 0, 0, 0.096], ["Fe", "2g", 0, 0, 0.2893], ["Rh", "1c", 0.5, 0.5, 0], ["Rh", "2h", 0.5, 0.5, 0.1913], ["Rh", "2h", 0.5, 0.5, 0.3801], ["In", "1b", 0, 0, 0.5]], "relaxed_in": "r²SCAN", "starting_structure": "a calculated one from the Alexandria database"}, "values": {"filled_shells": {"Fe 3d": {"electrons_per_atom": 6.4, "centre_eV": -4.06, "lower_mark_eV": -5.8, "upper_mark_eV": -1.7}, "Rh 4d": {"electrons_per_atom": 8.4, "centre_eV": -3.13, "lower_mark_eV": -5.5, "upper_mark_eV": -1.4}, "In 5s": {"electrons_per_atom": 1.0, "centre_eV": -6.9, "lower_mark_eV": -9.5, "upper_mark_eV": -3.2}, "In 5p": {"electrons_per_atom": 2.2, "centre_eV": -4.07, "lower_mark_eV": -7.8, "upper_mark_eV": -1.0}}, "states_at_the_fermi_level_per_eV_per_atom": 0.53, "mean_states_per_eV_per_atom_in_ranges_from_the_fermi_level": {"−1.5 to 0 eV": 0.54, "−0.3 to 0 eV": 0.33, "0 to 0.3 eV": 0.82, "0 to 1.5 eV": 1.12}, "shares_at_the_fermi_level_percent": {"Fe 3d": 64, "Rh 4d": 22, "In 5p": 3, "the rest": 10}, "states_at_the_fermi_level_per_eV_per_atom_of_its_element": {"Fe 3d": 0.85, "Rh 4d": 0.24, "In 5s": 0.014, "In 5p": 0.18}}, "ground_state": {"method": "r²SCAN", "program": "our DFT code", "energy_above_hull_meV_per_atom": 3, "magnetic_order": "antiferromagnetic"}, "notes_on_the_results": {"notes": ["Within 1.5 eV of the Fermi level the density of states, per eV and atom and averaged over about 0.1 eV, is highest (1.50) at the lower end of that range. Within 1.5 eV of the Fermi level it is lowest (0.25) at −0.25 eV.", "The remaining notes are on the crystal's structure and ground state.", "The ground state leaves out spin–orbit coupling, which is strong on Rh, and can change or remove the moments, and with them the order and any gap."]}, "run_times": {"this_property": ["Our DFT code, r²SCAN single point with density of states (20 atoms, 432 k-points, 1,452-point k-mesh for the density of states, spin-polarised): 2.6 min on 16 vCPUs (Intel Xeon)."]}}